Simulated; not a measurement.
{"formula": "InClF2", "space_group": "P4_2/mnm", "property": "orbital make-up of the electronic states", "method": {"name": "r²SCAN, with Löwdin's projections of the states", "program": "our DFT code", "known_error": "In our tests on 61 crystals, our DFT code and VASP agreed within 0.05 eV on a centre and 1 point on a share nine times in ten, but another choice of orbitals often changes a share by 10 to 60% of itself, and typically moves a centre by 0.1 eV, or by 0.3 for an early metal's d and 0.7 for a metal's p."}, "notes": ["Our DFT code projects the states on free atoms' orbitals, made orthogonal by Löwdin's method, and our own script averages over energy, so counts and shares are approximate.", "A shell's centre is the mean energy of the middle 80% of its filled states, over all its element's atoms, and its marks are the means around their 10% and 90% points. Its count includes its share of the bonds, so a formally empty shell has one too.", "What a shell has below the lowest energy that is counted, as in the 2s bands of N, O and F, is left out, so its count can be short.", "Energies are from the valence-band top, and states are counted down to −12 eV, or −17 for In 5s. A shell may have gaps between its marks, so its centre is a mean and needn't be a level. Weight in a distant band can pull a mark far out, and the centre too.", "The shares of the highest filled and the lowest empty state are means over any states that are degenerate with them. Those within 0.3 eV can differ, since a flatter band nearby can outweigh that state.", "The rest of the states lies in shells that aren't named, such as most elements' outer s, or in no orbital, as between the atoms.", "These states are calculated without spin–orbit coupling, which would split In 5p.", "The remaining notes are on the crystal's structure and ground state.", "The gap of a halide in r²SCAN is typically 25 to 35% too narrow, by our tests."], "values": {"filled_shells": {"In 5s": {"electrons_per_atom": 0.6, "centre_eV": -5.28, "lower_mark_eV": -10.1, "upper_mark_eV": -2.7}, "In 5p": {"electrons_per_atom": 0.6, "centre_eV": -3.28, "lower_mark_eV": -4.6, "upper_mark_eV": -1.4}, "Cl 3p": {"electrons_per_atom": 5.3, "centre_eV": -1.3, "lower_mark_eV": -3.3, "upper_mark_eV": -0.3}, "F 2p": {"electrons_per_atom": 5.6, "centre_eV": -2.86, "lower_mark_eV": -4.8, "upper_mark_eV": -1.8}}, "shares_within_0.3_eV_of_the_valence_band_top_percent": {"Cl 3p": 97, "F 2p": 1, "In 5p": 1, "the rest": 1}, "shares_within_0.3_eV_of_the_conduction_band_bottom_percent": {"In 5s": 67, "Cl 3p": 11, "F 2p": 5, "In 5p": 4, "the rest": 14}, "shares_of_the_highest_filled_state_percent": {"Cl 3p": 99, "the rest": 1}, "shares_of_the_lowest_empty_state_percent": {"In 5s": 71, "Cl 3p": 10, "F 2p": 4, "In 5p": 1, "the rest": 14}}, "structure": {"cell": {"a": 5.134, "c": 10.736}, "sites": [["In", "4e", 0, 0, 0.1726], ["Cl", "4f", 0.2324, 0.2324, 0], ["F", "8j", 0.2132, 0.2132, 0.3035]], "relaxed_in": "r²SCAN", "starting_structure": "a calculated one, made by putting other elements into a structure from the Materials Project or the Crystallography Open Database and relaxing it with the learned potential PET-OMat"}, "ground_state": {"method": "r²SCAN", "program": "our DFT code", "energy_above_hull_meV_per_atom": 11, "magnetic_order": "none"}, "run_times": {"this_property": ["Our DFT code, r²SCAN single point with density of states (16 atoms, 75 k-points, 726-point k-mesh for the density of states): 24 s on 16 vCPUs (Intel Xeon)."]}}